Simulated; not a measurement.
{"formula": "NbB2", "space_group": "I4_1/amd", "property": "phonon-limited electrical resistivity", "method": {"name": "Harmonic phonons and their coupling to the electrons by linear response in r²SCAN, without spin–orbit coupling, and then the Boltzmann equation, whose result our own script scales to the converged plasma energy", "program": "dft", "known_error": "In our tests it gave 0.35 to 1.6 times the measured resistivities of 37 compounds, and typically 0.85 times."}, "notes": ["The mesh of phonons stands for a supercell 13 Å wide. The electrons' smearing of 0.4 eV, with which the phonons were calculated, can hide a weak charge-density wave. For the sums over the Fermi surface, the phonons and their coupling were interpolated onto a much denser mesh.", "The resistivity that is given without an axis is the inverse of the conductivity's mean over directions, the mean free path is a mean too, and the plasma energy a root mean square.", "In our tests on 20 superconductors, λ in r²SCAN was typically 1.5 times the value inferred from experiment."], "caution": "Some of these results are doubtful; see the notes after them.", "structure": {"origin_choice": 2, "cell": {"a": 3.201, "c": 10.79}, "sites": [["Nb", "4a", 0, 0.75, 0.125], ["B", "8e", 0, 0.25, 0.2918]], "relaxed_in": "r²SCAN", "starting_structure": "a calculated one from the Alexandria database"}, "values": {"resistivity_300K_microohm_cm": 9.4, "resistivity_by_axis_300K_microohm_cm": {"a": 9.2, "c": 10}, "resistivity_rise_300K_percent_per_K": 0.46, "resistivity_77K_microohm_cm": 0.73, "resistivity_of_8nm_wire_along_best_of_three_axes_300K_microohm_cm": 16, "current_weighted_mean_free_path_300K_nm": 7.1, "drude_lifetime_300K_fs": 7.7, "electronic_thermal_conductivity_by_wiedemann_franz_300K_W_per_m_K": 78, "plasma_energy_eV": 8.2, "plasma_energy_by_axis_eV": {"a": 8.4, "c": 7.9}, "root_mean_square_fermi_speed_1e6_m_per_s": 0.85, "states_of_both_spins_at_fermi_level_per_eV_per_atom": 0.33, "electron_phonon_coupling_lambda": 0.69, "transport_electron_phonon_coupling": 0.69, "phonon_energy_below_which_half_of_the_transport_coupling_lies_meV": 26, "phonon_energy_below_which_half_of_the_resistivity_at_77K_lies_meV": 24}, "measured": ["Measured on NbB2 (P6/mmm): electron–phonon coupling constant 0.36 (polycrystal, by McMillan's formula, McMillan formula from calorimetric Tc and Debye temperature).", "Measured on NbB2 (hexagonal, P6/mmm): resistivity 32 μΩ cm.", "Measured on NbB2 (P6/mmm): resistivity 12 μΩ cm (298 K, probably sintered sample).", "Measured on NbB2 (P6/mmm): resistivity 12 μΩ cm (295 K, handbook value).", "Measured on NbB2 (P6/mmm): resistivity 32 μΩ cm (300 K).", "Measured on NbB2 (P6/mmm): resistivity 12 μΩ cm (293 K).", "Measured on NbB2 (C32, hexagonal, P6/mmm): resistivity 12 μΩ cm."], "ground_state": {"method": "r²SCAN", "program": "dft", "energy_above_hull_meV_per_atom": 19, "magnetic_order": "none"}, "notes_on_the_results": {"notes": ["In μΩ cm, the resistivity is 1207 times the transport coupling, λ_tr, over the square of the plasma energy in eV, times 0.80 for how fully 300 K excites the phonons, and times 0.97 for the rest: the current favours the states that scatter least, and the bands change within kT of the Fermi level. The rise with temperature and the value at 77 K are by Ziman's formula, which at 77 K lay 10 to 80% above the full Boltzmann equation in our tests.", "The wire is a square one along a, the best of three directions at right angles, whose walls scatter every electron diffusely. Wires in other directions may differ: in our two tests on cubic metals, they gave up to 7% more in NiAl, and about twice as much in ReO₃.", "The mean free path isn't scaled to the converged plasma energy, and its convergence with the mesh for the Fermi surface wasn't checked. With an eighth of the points on the mesh for the Fermi surface, the resistivity comes out within 1%, and the wire's differs by under 1%. The full mesh's density of states is within 3% of the converged one. The phonons' own mesh wasn't refined. At q = (0.5, 0, 0.5) in the reciprocal axes of the cell that is given, where a distortion would double the primitive cell, the phonons are merely interpolated, so an instability there could be missed.", "The remaining notes are on the crystal's structure and ground state.", "Another structure of this formula, one from the Materials Project in space group P6/mmm, lies 17 meV per atom below the crystal."]}, "run_times": {"this_property": ["r²SCAN single point, 2 runs (6 atoms): 4 s (147 k-points) and 14 s (1,728 k-points) on 4 vCPUs (Intel Xeon).", "r²SCAN relaxation (6 atoms, 800 k-points, 5 steps): 9 s on 4 vCPUs (Intel Xeon Platinum 8488C).", "r²SCAN DFPT electron–phonon coupling with its ground state, Boltzmann resistivity and Eliashberg equations (6 atoms, 864 k-points, 32-point q-mesh, 16,384-point fine k- and q-mesh): 53 min on 60 vCPUs (Intel Xeon).", "Together these used 53 vCPU-hours."]}}